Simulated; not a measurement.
{"formula": "CsTi2Cl7", "space_group": "P2/c", "property": "effective masses", "method": {"name": "r²SCAN+U+rVV10 without spin–orbit coupling or phonons, as the bare bands' conductivity masses, averaged over each edge's carriers at 300 K", "program": "The DFT code and BoltzTraP2 26.3.1"}, "notes": ["A carrier's mass is the harmonic mean over directions.", "The distance to the next band is the least at one k-point, among the states within 0.1 eV of the edge.", "The moments are held in their order, which a real crystal may have lost at 300 K. Another order, even of nearly the same energy, can halve or double a heavy mass.", "Values are capped at 50 mₑ. A heavier mass is only rough, and the interpolation's noise can make it far too light.", "These masses can depend strongly on the U, and with the same U two codes differed by a quarter in one of our tests. Real carriers in such a crystal may hop as small polarons, which are left out.", "The remaining notes are on the crystal's structure and ground state.", "In our tests on five chlorides and bromides, the gap in r²SCAN with a U was up to 1.5 eV too narrow.", "r²SCAN+U+rVV10 can choose the wrong magnetic order, or give one to a crystal that really has none.", "A U can give moments to a compound with one d electron that really has none, as it does the metal SrVO₃, and VO₂, whose ions really pair."], "caution": "Some of these results are doubtful; see the notes after them.", "structure": {"cell": {"a": 6.916, "b": 6.232, "c": 12.014, "beta": 92.28}, "sites": [["Cs", "2e", 0, 0.1239, 0.25], ["Ti", "4g", 0.4281, 0.2593, 0.5683], ["Cl", "2f", 0.5, 0.9217, 0.25], ["Cl", "4g", 0.1356, 0.377, 0.6237], ["Cl", "4g", 0.2746, 0.0821, 0.9972], ["Cl", "4g", 0.383, 0.4245, 0.3822]], "relaxed_in": "r²SCAN+U+rVV10 (U = 1.4 eV on Ti)", "starting_structure": "a measured one from the Crystallography Open Database"}, "values": {"electron_mass_mₑ": 11, "electron_masses_by_direction_mₑ": {"at 8° from the normal to the ab plane": 4.7, "at 8° from a": 25, "along b": 32}, "electron_density_of_states_mass_mₑ": 7.3, "effective_density_of_conduction_states_at_300_K_per_cm3": 4.9e+20, "distance_to_the_next_conduction_band_of_its_spin_eV": 0.0, "hole_mass_mₑ": "over 50", "hole_masses_by_direction_mₑ": {"along c": 22, "along b": "over 50", "normal to the bc plane": "over 50"}, "hole_density_of_states_mass_mₑ": 21, "effective_density_of_valence_states_at_300_K_per_cm3": 2.4e+21, "distance_to_the_next_valence_band_of_its_spin_eV": 0.0}, "ground_state": {"method": "r²SCAN+U+rVV10", "program": "dft", "energy_above_hull_meV_per_atom": 0, "magnetic_order": "antiferromagnetic", "kind_of_order_is_decided_in_this_method": false}, "notes_on_the_results": {"notes": ["Holes: 22.0 mₑ along c, 150 along b and 1200 normal to the bc plane, with a harmonic mean of 57. Their density-of-states mass, with all bands and valleys, is 20.9 mₑ. At the edge's own wavevector, the next band of its spin lies 0.02 eV lower. Among the states within 0.1 eV of the edge, that vertical distance falls to zero.", "The magnetic cell is twice as large as the crystal's primitive cell. That folds the bands, so the next band can be the same one, brought from another wavevector."], "on_the_method": {"known_error": "We have no test on magnets or on bands as narrow as its electrons' and holes', whose masses depend strongly on the functional and the U, and whose real carriers often hop as small polarons."}}, "run_times": {"this_property": ["r²SCAN+U+rVV10 single point with band energies, 8 runs (40 atoms, 48 k-points, spin-polarised): from 38 s (bands at 1 k-point) to 4.4 min (bands at 160 k-points) on 16 vCPUs (AMD EPYC), summing to 21 min.", "BoltzTraP2, band interpolation and Boltzmann transport (40 atoms, 24 bands, 149 irreducible k-points): 5 s on 4 vCPUs (Intel Xeon).", "Together these used 5.7 vCPU-hours."]}}